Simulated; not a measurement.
{"formula": "Hf5TiRh4", "space_group": "P4/mmm", "property": "relaxed structure and formation energy", "method": {"name": "r²SCAN", "program": "dft", "known_error": "On alloys and other crystals with few anions or none in our tests, it missed measured formation enthalpies by 0.05 eV per atom and volumes by 1.5% on average. Its competing phases and elements may have used any of our builds. Put on one zero, their energies agreed within 0.13 meV per atom in nine of ten, but about one magnetic run in fifty ended in another state."}, "notes": ["A learned potential took the relaxation's first steps, and DFT finished it. No distortion of lower symmetry was looked for, except any that an order of spins or orbitals brings, so the crystal may be unstable against one.", "The values with spin–orbit coupling rest on a further run, with no atom moved and the spins started along c. All the others leave it out.", "The hull is built from a list of measured and predicted phases of these elements, in the same method. Most of those were relaxed by a learned potential and then loosely by DFT, which in a few left the potential's cell as it was.", "In our tests the cohesive energies of 22 transition metals missed by 0.4 eV per atom on average, and a compound carries its elements' errors in proportion.", "The states at the Fermi level are averaged over about 0.1 eV.", "A label such as Hf1 counts that element's sites, in the structure's order.", "The formation energy is relative to hcp Hf, ω-Ti (lower in r²SCAN than its usual form) and fcc Rh.", "Our list of phases has no other structure of this formula, so none was compared."], "caution": "Some of these results are doubtful; see the notes after them.", "structure": {"cell": {"a": 3.318, "c": 16.071}, "sites": [["Hf", "1a", 0, 0, 0], ["Hf", "2g", 0, 0, 0.1953], ["Hf", "2g", 0, 0, 0.3913], ["Ti", "1d", 0.5, 0.5, 0.5], ["Rh", "2h", 0.5, 0.5, 0.0969], ["Rh", "2h", 0.5, 0.5, 0.2897]], "relaxed_in": "r²SCAN", "before_relaxation": {"source": "a calculated one from the Alexandria database", "space_group": "P4/mmm", "cell": {"a": 3.301, "c": 16.362}, "sites": [["Hf", "1a", 0, 0, 0], ["Hf", "2g", 0, 0, 0.1959], ["Hf", "2g", 0, 0, 0.3914], ["Ti", "1d", 0.5, 0.5, 0.5], ["Rh", "2h", 0.5, 0.5, 0.0972], ["Rh", "2h", 0.5, 0.5, 0.2888]]}}, "values": {"formation_energy_eV_per_atom": -0.726, "energy_above_hull_meV_per_atom": 41, "cohesive_energy_eV_per_atom": 6.55, "band_gap_eV": 0.0, "states_at_fermi_level_per_eV_per_atom": 0.63, "unenhanced_sommerfeld_coefficient_mJ_per_K2_per_mol_of_atoms": 1.49, "density_g_per_cm3": 12.69, "volume_Å3_per_atom": 17.7, "magnetic_order": "antiferromagnetic", "kind_of_order_is_decided_in_this_method": true, "net_moment_μB_per_formula_unit": 0.0, "formation_energy_with_spin_orbit_eV_per_atom": -0.734, "band_gap_with_spin_orbit_eV": 0.0, "states_at_fermi_level_with_spin_orbit_per_eV_per_atom": 0.63, "dimensions_of_bonding": 3, "is_polar": false, "nearest_neighbours_Å": {"Hf–Rh": 2.79, "Hf–Ti": 2.93}, "neighbours": {"Hf1": "8 Rh at 2.82 Å and 6 Hf (2 at 3.14 and 4 at 3.32 Å)", "Hf2": "8 Rh (4 at 2.79 and 4 at 2.83 Å) and 6 Hf (1 at 3.14, 1 at 3.15 and 4 at 3.32 Å)", "Hf3": "4 Rh at 2.86 Å, 4 Ti at 2.93 Å and 6 Hf (1 at 3.15, 4 at 3.32 and 1 at 3.49 Å)", "Ti": "8 Hf at 2.93 Å, 4 Ti at 3.32 Å and 2 Rh at 3.38 Å", "Rh1": "8 Hf (4 at 2.82 and 4 at 2.83 Å) and 6 Rh (1 at 3.10, 1 at 3.11 and 4 at 3.32 Å)", "Rh2": "8 Hf (4 at 2.79 and 4 at 2.86 Å), 5 Rh (1 at 3.10 and 4 at 3.32 Å) and 1 Ti at 3.38 Å"}, "lowest_mixture_of_other_formulas": [{"formula": "Hf2Rh", "space_group": "I4/mmm", "share_of_atoms": 0.45, "formation_energy_eV_per_atom": -0.641, "structure_is_by_analogy": true}, {"formula": "HfRh", "space_group": "Cmcm", "share_of_atoms": 0.4, "formation_energy_eV_per_atom": -0.946, "structure_is_by_analogy": true}, {"formula": "Ti2Rh", "space_group": "I4/mmm", "share_of_atoms": 0.15, "formation_energy_eV_per_atom": -0.667, "structure_is_from": "the Materials Project"}], "energy_above_that_mixture_meV_per_atom": 41}, "notes_on_the_results": {"notes": ["Only some starts reach its moments, and DFT often gives such a metal moments that the real one lacks, so this one's may not be real."]}, "run_times": {"relaxation_and_ground_state": ["The learned potential PET-MAD, first guess at the structure, which DFT may not use (10 atoms): 13 s on 4 vCPUs (Intel Xeon).", "r²SCAN single point, 8 runs (10 atoms): from 18 s (256 k-points, light settings) to 51 s (256 k-points, spin-polarised, light settings) on 4 vCPUs (Intel Xeon), summing to 4.7 min.", "r²SCAN single point, 8 runs (spin-polarised): from 24 s (20 atoms, 128 k-points, light settings) to 3.6 min (40 atoms, 256 k-points) on 16 vCPUs (Intel Xeon), summing to 12 min.", "r²SCAN relaxation, 4 runs: from 15 s (10 atoms, 256 k-points, 4 steps) to 5.8 min (40 atoms, 81 k-points, spin-polarised, 5 steps) on 16 vCPUs (Intel Xeon), summing to 7.8 min.", "r²SCAN single point with band energies (20 atoms, 512 k-points, bands at 91 k-points, spin-polarised): 1.8 min on 16 vCPUs (Intel Xeon).", "r²SCAN single point with density of states (20 atoms, 49 k-points, 392-point k-mesh for the density of states, spin-polarised): 38 s on 16 vCPUs (Intel Xeon).", "r²SCAN+SOC single point with density of states (20 atoms, 49 k-points, 392-point k-mesh for the density of states): 2.6 min on 16 vCPUs (Intel Xeon).", "Together these used 6.9 vCPU-hours."]}}